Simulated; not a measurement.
{"formula": "Li2PbOsCl8", "space_group": "P-1", "property": "band gap", "method": {"name": "HSE06, without phonons or spin–orbit coupling", "program": "dft", "known_error": "In our one test on a magnet of a 4d or 5d metal HSE06's gap was about 2 eV wider than the measured one, and in 44 magnetic insulators of 3d metals it missed by 0.7 eV on average."}, "notes": ["Whether the gap is direct is judged in the zone of the magnetic cell, which is twice as large as the crystal's primitive cell and folds its bands.", "Spin–orbit coupling, which is left out, may change this gap.", "The remaining notes are on the crystal's structure and ground state.", "The magnetic orders were compared without spin–orbit coupling, which is strong on Os, and can change which is lowest.", "r²SCAN+rVV10 can choose the wrong magnetic order, or give one to a crystal that really has none."], "values": {"band_gap_eV": 1.39, "gap_type": "indirect", "least_direct_gap_eV": 1.47, "band_gap_with_spin_orbit_eV": null}, "structure": {"cell": {"a": 6.13, "b": 6.35, "c": 8.103, "alpha": 67.67, "beta": 89.1, "gamma": 79.63}, "sites": [["Li", "2i", 0.4672, 0.3233, 0.1927], ["Pb", "1a", 0, 0, 0], ["Os", "1b", 0, 0, 0.5], ["Cl", "2i", 0.0778, 0.2693, 0.2188], ["Cl", "2i", 0.142, 0.2122, 0.6405], ["Cl", "2i", 0.3457, 0.7739, 0.5209], ["Cl", "2i", 0.4343, 0.7258, 0.0723]], "relaxed_in": "r²SCAN+rVV10", "starting_structure": "a calculated one from the Alexandria database"}, "ground_state": {"method": "r²SCAN+rVV10", "program": "dft", "energy_above_hull_meV_per_atom": 56, "band_gap_eV": 0.37, "band_gap_with_spin_orbit_eV": 0.36, "magnetic_order": "antiferromagnetic"}, "notes_on_the_results": {"notes": ["HSE06 with spin–orbit coupling isn't set up here for magnets. The change that the coupling makes in r²SCAN+rVV10 would leave a gap of 1.38 eV, but what it does to this partly filled shell there needn't hold in HSE06."]}, "run_times": {"this_property": ["HSE06 single point with band energies (24 atoms, 18 k-points, bands at 8 k-points, spin-polarised): 84 s on 32 vCPUs (Intel Xeon)."]}}